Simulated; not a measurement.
{"formula": "Na3La2(BO3)3", "space_group": "Amm2", "property": "surface energy and band edges", "of": {"face": "(1 2 2)", "terminations": ["2 O, with La at 0.71 Å beneath it as cut", "O, with O at 0.09 Å and NaO at 0.18 Å beneath it as cut"]}, "method": {"name": "r²SCAN on a slab", "program": "dft"}, "notes": ["The cut breaks 14.9 Na–O (2.35 to 3.00 Å) and 11.2 La–O (2.42 to 2.70 Å) bonds per nm², for the two new faces together.", "The slab's two sides differ, so its energy and stress are their means, and any pair of numbers is in the order of the terminations.", "The slab is bare and stoichiometric. A learned potential (PET-OMat) chose its cut.", "The remaining notes are on the crystal's structure and ground state.", "The gap in r²SCAN is typically 20 to 30% too narrow, by our tests."], "caution": "Some of these results are doubtful; see the notes after them.", "values": {"mean_surface_energy_J_per_m2": null, "ionisation_energy_eV": null, "electron_affinity_eV": null}, "structure": {"cell": {"a": 5.145, "b": 11.321, "c": 7.293}, "sites": [["Na", "2a", 0, 0, 0], ["Na", "2a", 0, 0, 0.4152], ["Na", "2b", 0.5, 0, 0.664], ["La", "4e", 0.5, 0.2128, 0.2892], ["B", "2b", 0.5, 0, 0.0614], ["B", "4d", 0, 0.215, 0.6118], ["O", "2b", 0.5, 0, 0.252], ["O", "4d", 0, 0.1744, 0.1923], ["O", "4e", 0.5, 0.1048, 0.9691], ["O", "8f", 0.233, 0.1586, 0.5774]], "relaxed_in": "r²SCAN", "starting_structure": "a calculated one from the Materials Project", "slab": {"atoms": 102, "thickness_A": 15.8, "surface_cell": {"a": 6.73, "b": 12.3, "gamma": 76.9}}}, "ground_state": {"method": "r²SCAN", "program": "dft", "energy_above_hull_meV_per_atom": 0, "magnetic_order": "none"}, "notes_on_the_results": {"notes": ["As cut, the slab has an electric field inside, from a polar cut or from charge that passes between its sides, and it wasn't relaxed. Another termination of this face needn't have one. Such a field tilts a slab's levels, and makes its energy depend on its thickness. So its figures are unreliable, and none is given as a value."], "on_the_method": {"known_error": "None applies, since it gives no value."}}, "run_times": {"this_property": ["The learned potential PET-OMat, first guess at the structure, which DFT may not use (17 atoms): 13 s on 4 vCPUs (AMD EPYC).", "The learned potential PET-OMat, screening and relaxations of candidate slabs, 5 runs (at most 128 atoms): from 2.4 min (1 face) to 13 min (12 faces) on 16 vCPUs (AMD EPYC), summing to 29 min.", "r²SCAN single point, 15 runs: from 15 s (51 atoms, 12 k-points, cell with vacuum) to 5.4 min (85 atoms, 63 k-points, cell with vacuum) on 16 vCPUs, summing to 30 min.", "r²SCAN single point, 7 runs: from 14 s (17 atoms, 48 k-points) to 30 s (34 atoms, 6 k-points, cell with vacuum) on 4 vCPUs, summing to 2.4 min.", "r²SCAN relaxation in a fixed cell, 2 runs (12 k-points, cell with vacuum): 18 s (34 atoms, 6 steps) and 36 s (51 atoms, 7 steps) on 16 vCPUs (AMD EPYC).", "r²SCAN single point with band energies (51 atoms, 12 k-points, bands at 22 k-points, cell with vacuum): 38 s on 16 vCPUs (AMD EPYC).", "r²SCAN single point with band energies (17 atoms, 36 k-points, bands at 1 k-point): 9 s on 4 vCPUs (AMD EPYC).", "HSE06 single point with band energies (17 atoms, 36 k-points, bands at 1 k-point): 14 s on 16 vCPUs (AMD EPYC).", "HSE06 single point (34 atoms, 6 k-points, cell with vacuum): 38 s on 16 vCPUs (AMD EPYC).", "Together these used 17 vCPU-hours.", "These runs were for 7 cuts of its faces together."]}}